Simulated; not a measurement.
{"formula": "PbZrO3", "space_group": "Pnma", "property": "relaxed structure and formation energy", "method": {"name": "r²SCAN", "program": "dft", "known_error": "On oxides and halides in our tests, it missed measured formation enthalpies by 0.07 eV per atom and volumes by 1% on average. Its competing phases and elements may have used any of our builds. Put on one zero, their energies agreed within 0.13 meV per atom in nine of ten, but about one magnetic run in fifty ended in another state."}, "notes": ["A learned potential took the relaxation's first steps, and DFT finished it. No distortion of lower symmetry was looked for, except any that an order of spins or orbitals brings, so the crystal may be unstable against one.", "The values with spin–orbit coupling rest on a further run, with no atom moved. All the others leave it out. In our tests on four compounds of Pb, formation energies lay 0.12 eV per atom below measured enthalpies on average without the coupling, and 0.03 below with it.", "The hull is built from a list of measured and predicted phases of these elements, in the same method. Most of those were relaxed by a learned potential and then loosely by DFT, which in a few left the potential's cell as it was.", "In our tests the cohesive energies of 22 transition metals missed by 0.4 eV per atom on average, and a compound carries its elements' errors in proportion.", "Without spin–orbit coupling, which lowers free atoms of Tl, Pb, Bi and Po, the cohesive energy is too high.", "A label such as O1 counts that element's sites, in the structure's order.", "The formation energy is relative to fcc Pb, ω-Zr (lower in r²SCAN than its usual form) and O₂ molecules.", "The gap in r²SCAN is typically 20 to 30% too narrow, by our tests.", "With spin–orbit coupling a gap in r²SCAN is usually too narrow, so it needn't be nearer the real one than the gap without."], "structure": {"cell": {"a": 5.853, "b": 8.255, "c": 5.847}, "sites": [["Pb", "4c", 0.0132, 0.25, 0.4924], ["Zr", "4a", 0, 0, 0], ["O", "4c", 0.4916, 0.25, 0.5703], ["O", "8d", 0.2177, 0.5379, 0.7173]], "relaxed_in": "r²SCAN", "before_relaxation": {"source": "a calculated one from the Materials Project", "space_group": "Pnma", "cell": {"a": 5.927, "b": 8.354, "c": 5.889}, "sites": [["Pb", "4c", 0.0239, 0.25, 0.4931], ["Zr", "4a", 0, 0, 0], ["O", "4c", 0.4842, 0.25, 0.5772], ["O", "8d", 0.2125, 0.5402, 0.7115]]}}, "values": {"formation_energy_eV_per_atom": -2.699, "energy_above_hull_meV_per_atom": 46, "cohesive_energy_eV_per_atom": 6.1, "band_gap_eV": 3.11, "gap_is_direct": false, "least_direct_gap_eV": 3.12, "density_g_per_cm3": 8.15, "volume_Å3_per_atom": 14.13, "magnetic_order": "none", "formation_energy_with_spin_orbit_eV_per_atom": -2.633, "band_gap_with_spin_orbit_eV": 2.78, "least_direct_gap_with_spin_orbit_eV": 2.79, "dimensions_of_bonding": 3, "is_polar": false, "nearest_neighbours_Å": {"Zr–O": 2.1, "Pb–O": 2.53}, "neighbours": {"Pb": "8 O at 2.53 to 2.97 Å [1 more O at 3.09 Å]", "Zr": "6 O (2 at 2.10 and 4 at 2.11 Å) [ZrO₆ octahedron]", "O1": "2 Zr at 2.10 Å (157° apart) and 2 Pb at 2.56 and 2.84 Å", "O2": "2 Zr at 2.11 Å (157° apart) and 3 Pb (1 at 2.53, 1 at 2.85 and 1 at 2.97 Å)"}, "shortest_distances_of_other_pairs_Å": {"Pb–Zr": 3.52}, "lowest_mixture_of_other_formulas": [{"formula": "ZrO2", "space_group": "P2_1/c", "share_of_atoms": 0.6, "formation_energy_eV_per_atom": -3.742, "structure_is_from": "the Materials Project"}, {"formula": "PbO", "space_group": "P4/nmm", "share_of_atoms": 0.4, "formation_energy_eV_per_atom": -1.248, "structure_is_from": "the Materials Project"}], "energy_above_that_mixture_meV_per_atom": 46}, "measured": ["Measured on PbZrO3 (Pbam): density 8.3 g/cm³.", "Measured on ZrPbO3 (Pbam): volume 14.27 Å³/atom (100 K, diffraction)."], "notes_on_the_results": {"notes": ["Through its 8 O, Pb shares faces with 2 Zr, edges with 4 Pb and 4 Zr, and corners with 6 Pb and 2 Zr. Through its 6 O, Zr shares faces with 2 Pb, edges with 4 Pb, and corners with 2 Pb and 6 Zr (Zr–O–Zr 157°).", "Another structure of this formula, a measured one (COD 2003071) in space group Pbam, lies 12 meV per atom below the crystal. That structure has a formation energy of −2.710 eV per atom and 14.4 Å³ per atom, and is listed with 40 atoms in its primitive cell. On its own mesh of k-points, that structure's gap is 3.3 eV in r²SCAN.", "No moments survive from a start with parallel spins.", "The band gap is indirect, from the zone-boundary point k = (0.5, 0, 0.5) to Γ. The least direct gap lies at Γ. Here k is in the reciprocal axes of the conventional cell."]}, "run_times": {"relaxation_and_ground_state": ["The learned potential PET-MAD, first guess at the structure, which DFT may not use (20 atoms): 9 s on 4 vCPUs (Intel Xeon).", "r²SCAN single point, 3 runs (20 atoms): from 10 s (24 k-points) to 17 s (150 k-points) on 4 vCPUs (AMD EPYC), summing to 41 s.", "r²SCAN relaxation (20 atoms, 36 k-points, 6 steps): 16 s on 4 vCPUs (AMD EPYC).", "r²SCAN single point with band energies (20 atoms, 36 k-points, bands at 72 k-points): 9 s on 16 vCPUs (AMD EPYC).", "r²SCAN single point with band energies, 2 runs (20 atoms, 36 k-points): 10 s (bands at 15 k-points) and 10 s (bands at 7 k-points) on 4 vCPUs (AMD EPYC).", "r²SCAN+SOC single point with band energies, 2 runs (20 atoms, 24 k-points): 13 s (bands at 11 k-points) and 14 s (with a search for the band edges over many further k-points) on 16 vCPUs (AMD EPYC).", "Together these used 15 vCPU-minutes."]}}